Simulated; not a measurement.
{"step": "CH3C(CH3)(O)N* → CH3C(CH3)O* + N*", "face": "Cu(111)", "about": "Part of a network of reactions for the thermal atomic layer deposition of Cu on itself. The slab was cut from the crystal at rev-vdW-DF2's lattice (a = 3.608 Å), and is 6.2 Å thick, with its lowest 50% of atoms held. In rev-vdW-DF2's tests of this slab with Cl, CO and an adatom, a finer k-mesh than the energies' moved an energy of adsorption by up to 0.02 eV (1.4%), a wider cell (where the site was the same) by 0.03 eV (2.2%), and more held layers by 0.04 eV (3.0%), where the percentages are of those energies' mean size.", "method": "Plane-wave PAW DFT in our DFT code. rev-vdW-DF2 made the structures and vibrations, from starts that learned potentials proposed, and r²SCAN+rVV10, optB88-vdW and RPBE are single points on those structures. optB88-vdW is close kin to rev-vdW-DF2, so their agreement shows little, and RPBE has no dispersion, so it binds large fragments too weakly. A star marks what is adsorbed. Each fragment is alone in its cell on a clean face, where a film that grows is crowded and rough. Energies are electronic, with no zero-point energy unless they say so. The slab is Cu64, with its lowest 32 atoms held, in a cell of 0.90 nm² by 25 Å, with a dipole correction. Its k-mesh is 2×2 shifted for structures and 4×4 shifted for energies, which are extrapolated from a Gaussian smearing of 0.2 eV. Each energy had a search for lower electronic states. rev-vdW-DF2's also tested for a magnet, and the other methods have spin only where it found one. Wavenumbers are with the slab held still, so by the reduced mass the stretch of a bond to one of its atoms is too low, by up to about half where that atom is much the lighter. Reactants and products are each at their lowest found, and apart, from runs that aren't among those timed here. Atoms count as bonded within 1.22 times the sum of their covalent radii plus 0.1 Å, and hollows of different stacking aren't told apart.", "search": "The learned potential PET-MAD began 18 scans and 40 guesses with the bonds half made, and refined the lowest, which it also tried at 24 other places. Another learned potential climbed from 32 copies of the lowest tops. DFT tried 4 of the lowest paths, and a lower one may exist. Moves between sites and conformers are taken to be faster than the step. One calculator jumped between all these structures, which is the likely cause of any warning on its trajectory's energy.", "known_errors": ["Against 15 barriers of small molecules on Ru, Rh, Ir and NiAl, derived from measurements (three are those of functionals that match molecular beams, one of them RPBE), the mean absolute error was 0.41 eV (46% of the mean size) in rev-vdW-DF2, 0.50 (55%) in r²SCAN+rVV10, 0.35 (39%) in optB88-vdW and 0.16 (18%) in RPBE. On average rev-vdW-DF2 put the 7 from the gas 0.56 eV (77%) too low, the 5 splittings on the surface 0.29 eV (31%) too low and the 3 recombinations 0.28 eV (22%) too high. In rev-vdW-DF2, 29 differences between them of over 0.2 eV (0.87 on average) were 58% off, and 86% had the right sign. So rev-vdW-DF2 missed our pass mark (0.2 eV and 25%, with differences under 50% off and 85% right in sign). RPBE met it. Trends between faces are barely tested. No measured case had a halogen, a precursor or a large ligand, or was on Mo or a silicide.", "A random 162 steps were searched again on PET-MAD alone, about three times as hard and from another seed. In rev-vdW-DF2 its top was over 0.1 eV lower (about 14% of a typical barrier) in 24, and that much higher in 11. Only 10 of the lower ones were converged saddles that lead to the products, and those were at most 0.5 eV lower.", "As a test of the program alone, VASP made r²SCAN+rVV10 single points on the same structures for 1099 steps of smaller fragments without spin. Its barriers differed from our DFT code's by a mean 0.004 eV (0.6% of their mean size), and by at most 0.03."], "outcome": "The top is a saddle that was converged on DFT's forces, with a negative curvature along its mode. DFT relaxations from its two sides gave the structures before and after it. Those could stop at 0.05 eV/Å, so either may be a shelf and no true minimum.", "top_above_the_reactants_eV": {"rev-vdW-DF2": 0.73, "r²SCAN+rVV10": 0.84, "optB88-vdW": 0.69, "RPBE": 0.51, "range": "0.33 eV, 48% of their mean size (0.15 eV without RPBE)"}, "reaction_energy_eV": {"rev-vdW-DF2": 0.74, "r²SCAN+rVV10": 0.84, "optB88-vdW": 0.72, "RPBE": 0.27, "range": "0.57 eV, 89% of their mean size (0.12 eV without RPBE)", "signs": "agree"}, "rates": {"about": "By transition-state theory, at kT/h over the highest in free energy of the top and the two sides, with no tunnelling, diffusion or count of equivalent paths. Where two fragments meet, a constant is per site, and is to be multiplied by both coverages. The adsorbate's atoms vibrate harmonically on a rigid slab, with imaginary modes and those under 50 cm⁻¹ raised to that, which understates the entropy of what is loosely bound.", "°C": [200, 300, 400], "forward": {"rev-vdW-DF2_zero_point_change_to_the_top_eV": -0.04, "rev-vdW-DF2_prefactor_over_the_top_at_300_°C_per_s": "5.2e+13", "log10_rate_constant_per_s": {"rev-vdW-DF2": [6.3, 7.6, 8.6], "r²SCAN+rVV10": [5.1, 6.7, 7.8], "optB88-vdW": [6.7, 8.0, 8.9], "RPBE": [8.7, 9.6, 10.3], "range": [3.6, 2.9, 2.5], "range_without_RPBE": [1.6, 1.3, 1.1]}}, "backward": {"rev-vdW-DF2_zero_point_change_to_the_top_eV": 0.0, "rev-vdW-DF2_prefactor_over_the_top_at_300_°C_per_s": "3.0e+11", "log10_rate_constant_per_s": {"rev-vdW-DF2": [11.5, 11.5, 11.5], "r²SCAN+rVV10": [11.4, 11.4, 11.4], "optB88-vdW": [11.8, 11.7, 11.7], "RPBE": [8.9, 9.3, 9.7], "range": [2.9, 2.4, 2.0], "range_without_RPBE": [0.4, 0.3, 0.3]}}}, "in_rev-vdW-DF2": {"apart": {"CH3C(CH3)(O)N*": "N to 3 Cu; O to 2 Cu", "CH3C(CH3)O*": "O to 1 Cu", "N*": "N to 3 Cu"}, "along_the_path": {"before": {"eV_against_the_top_on_the_structures_mesh": -0.7, "parting_C5–N10_Å": 1.46, "bonded": "N to 3 Cu; O to 2 Cu"}, "top": {"eV_against_the_top_on_the_structures_mesh": 0.0, "parting_C5–N10_Å": 2.12, "bonded": "N to 3 Cu; O to 1 Cu"}, "after": {"eV_against_the_top_on_the_structures_mesh": -0.18, "parting_C5–N10_Å": 3.12, "bonded": "N to 3 Cu; O to 1 Cu"}}, "at_the_top": {"bonds_to_the_slab_Å": {"N10–Cu(s)": [1.86, 1.86, 1.88], "O11–Cu(s)": [2.0]}, "own_bonds_Å": {"C1–C5": 1.51, "C5–C6": 1.51, "C5–O11": 1.28}, "bader_charge_e": -1.07, "bader_charges_e": {"C1": 0.02, "C5": 0.88, "C6": 0.02, "N10": -0.93, "O11": -1.16}, "work_function_eV": {"clean": 5.02, "with_it": 4.57}, "d_band_centre_of_the_bonded_atoms_when_clean_eV": -2.44, "largest_move_of_a_slab_atom_Å": 0.19, "wavenumbers_cm-1": "219i 23i 53 119 174 202 205 244 306 395 451 456 492 526 783 871 928 1017 1034 1197 1334 1340 1377 1403 1409 1426 1450 2923 2928 2997 3000 3041 3046", "structure_Å": "C1 0.00 0.00 3.37; H2 -0.95 0.51 3.56; H3 0.50 -0.17 4.34; H4 0.65 0.63 2.75; C5 -0.20 -1.35 2.72; C6 -1.23 -2.26 3.34; H7 -2.18 -1.74 3.53; H8 -1.40 -3.14 2.71; H9 -0.82 -2.61 4.31; N10 -1.39 -0.68 1.09; O11 0.80 -1.88 2.12; Cu(s) -1.57 -2.17 -0.02; Cu(s) -2.81 0.14 0.18; Cu(s) -0.19 0.23 -0.02; Cu(s) 1.05 -2.10 0.15"}}, "run_times": ["a search for a fragment's poses with the learned potential PET-MAD (75 atoms): 685 s on 16 vCPUs (Intel Xeon).", "a search for a step's saddles with the learned potential PET-MAD (75 atoms): 948 s on 16 vCPUs (Intel Xeon).", "rev-vdW-DF2 search for a saddle and its ends in our DFT code, with the learned potential PET-MAD choosing the steps, 2 runs (75 atoms): 443 to 967 s each on 16 vCPUs (AMD EPYC).", "rev-vdW-DF2 relaxation of a slab in our DFT code (64 atoms): 33 s on 16 vCPUs (AMD EPYC).", "rev-vdW-DF2 single point on a slab in our DFT code, with a search for lower electronic states, 3 runs (64 to 75 atoms): 22 to 641 s each on 16 vCPUs (AMD EPYC, Intel Xeon).", "r²SCAN+rVV10 single point on a slab in our DFT code, with a search for lower electronic states, 2 runs (64 to 75 atoms): 210 to 399 s each on 16 vCPUs (AMD EPYC, Intel Xeon).", "optB88-vdW single point on a slab in our DFT code, with a search for lower electronic states, 2 runs (64 to 75 atoms): 65 to 73 s each on 16 vCPUs (AMD EPYC, Intel Xeon).", "RPBE single point on a slab in our DFT code, with a search for lower electronic states, 2 runs (64 to 75 atoms): 50 to 82 s each on 16 vCPUs (AMD EPYC, Intel Xeon).", "searches for saddles and their ends with a learned potential, and not DFT (75 atoms): 16 s on one shared H100.", "rev-vdW-DF2 force constants of an adsorbate by finite differences in our DFT code, 2 runs (75 atoms): 767 to 1,880 s each on 16 vCPUs (AMD EPYC, Intel Xeon)."]}